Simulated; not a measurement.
{"formula": "Ni4AuGa", "space_group": "C2/m", "property": "relaxed structure and formation energy", "method": {"name": "r²SCAN", "program": "our DFT code", "known_error": "On magnetic metals in our tests, it missed measured formation enthalpies by 0.08 eV per atom and volumes by 2% on average. Its competing phases and elements may have used any of our builds. Put on one zero, their energies agreed within 0.13 meV per atom in nine of ten, but about one magnetic run in fifty ended in another state."}, "notes": ["A learned potential took the relaxation's first steps, and DFT finished it. No distortion of lower symmetry was looked for, except any that an order of spins or orbitals brings, so the crystal may be unstable against one.", "The values with spin–orbit coupling rest on a further run, with no atom moved and the spins started along c. All the others leave it out. In our tests on six compounds, our DFT code and VASP differed by 0.01 eV per atom on average in the coupling's effect on the formation energy.", "The hull is built from a list of measured and predicted phases of these elements, in the same method. Most of those were relaxed by a learned potential and then loosely by DFT, which in a few left the potential's cell as it was.", "In our tests the cohesive energies of 22 transition metals missed by 0.4 eV per atom on average, and a compound carries its elements' errors in proportion.", "The states at the Fermi level are averaged over about 0.1 eV.", "A label such as Ni1 counts that element's sites, in the structure's order.", "The formation energy is relative to ferromagnetic fcc Ni, fcc Au and α-Ga.", "Our list of phases has no other structure of this formula, so none was compared."], "caution": "Some of these results are doubtful; see the notes after them.", "structure": {"cell": {"a": 8.112, "b": 3.59, "c": 5.261, "beta": 108.51}, "sites": [["Ni", "4i", 0.3256, 0, 0.6554], ["Ni", "4i", 0.3352, 0, 0.1805], ["Au", "2a", 0, 0, 0], ["Ga", "2c", 0, 0, 0.5]], "relaxed_in": "r²SCAN", "before_relaxation": {"source": "a calculated one from the Alexandria database", "space_group": "C2/m", "cell": {"a": 8.212, "b": 3.626, "c": 5.331, "beta": 108.55}, "sites": [["Ni", "4i", 0.3261, 0, 0.656], ["Ni", "4i", 0.3345, 0, 0.1807], ["Au", "2a", 0, 0, 0], ["Ga", "2c", 0, 0, 0.5]]}}, "values": {"formation_energy_eV_per_atom": -0.08, "energy_above_hull_meV_per_atom": 105, "cohesive_energy_eV_per_atom": 4.23, "band_gap_eV": 0.0, "states_at_fermi_level_per_eV_per_atom": 0.96, "unenhanced_sommerfeld_coefficient_mJ_per_K2_per_mol_of_atoms": 2.27, "density_g_per_cm3": 11.46, "volume_Å3_per_atom": 12.11, "magnetic_order": "ferromagnetic", "kind_of_order_is_decided_in_this_method": true, "net_moment_μB_per_formula_unit": 1.51, "formation_energy_with_spin_orbit_eV_per_atom": -0.093, "band_gap_with_spin_orbit_eV": 0.0, "states_at_fermi_level_with_spin_orbit_per_eV_per_atom": 0.96, "dimensions_of_bonding": 3, "is_polar": false, "nearest_neighbours_Å": {"Ni–Ni": 2.48, "Ni–Ga": 2.51, "Ni–Au": 2.58}, "neighbours": {"Ni1": "7 Ni at 2.48 to 2.74 Å, 3 Ga (1 at 2.51 and 2 at 2.57 Å) and 2 Au at 2.62 Å [cuboctahedron]", "Ni2": "7 Ni at 2.52 to 2.74 Å, 2 Ga at 2.53 Å and 3 Au (1 at 2.58 and 2 at 2.59 Å) [cuboctahedron]", "Au": "10 Ni (2 at 2.58, 4 at 2.59 and 4 at 2.62 Å) and 2 Ga at 2.63 Å [cuboctahedron]", "Ga": "10 Ni (2 at 2.51, 4 at 2.53 and 4 at 2.57 Å) and 2 Au at 2.63 Å [cuboctahedron]"}, "shortest_distances_of_other_pairs_Å": {"Au–Au": 3.59, "Ga–Ga": 3.59}, "lowest_mixture_of_other_formulas": [{"formula": "Ni3Ga", "space_group": "Pm-3m", "share_of_atoms": 0.667, "formation_energy_eV_per_atom": -0.278, "structure_is_from": "the Materials Project"}, {"formula": "Au", "share_of_atoms": 0.167}, {"formula": "Ni", "share_of_atoms": 0.167}], "energy_above_that_mixture_meV_per_atom": 105}, "notes_on_the_results": {"notes": ["DFT often gives a metal weak moments that the real one lacks, so this one's may not be real."]}, "run_times": {"relaxation_and_ground_state": ["The learned potential PET-OMat, first guess at the structure, which DFT may not use (6 atoms): 8 s on 4 vCPUs (Intel Xeon).", "Our DFT code, r²SCAN single point, 4 runs (6 atoms): from 11 s (648 k-points, light settings) to 21 s (672 k-points, spin-polarised, light settings) on 4 vCPUs (AMD EPYC), summing to 65 s.", "Our DFT code, r²SCAN single point, 15 runs (spin-polarised): from 9 s (6 atoms, 720 k-points, light settings) to 55 s (12 atoms, 784 k-points) on 16 vCPUs (AMD EPYC), summing to 6.8 min.", "Our DFT code, r²SCAN relaxation, 3 runs (spin-polarised): from 17 s (6 atoms, 576 k-points, 5 steps) to 83 s (12 atoms, 784 k-points, 6 steps) on 16 vCPUs (AMD EPYC), summing to 3.0 min.", "Our DFT code, r²SCAN single point, 3 runs (6 atoms, 648 k-points, spin-polarised, light settings): 4.6 to 7.8 min each on 4 vCPUs (AMD EPYC), summing to 19 min.", "Our DFT code, r²SCAN single point, 11 runs (12 atoms, spin-polarised, light settings): from 29 s (324 k-points) to 5.6 min (360 k-points) on 16 vCPUs (AMD EPYC), summing to 20 min.", "Our DFT code, r²SCAN single point with band energies, 2 runs (6 atoms, 1,568 k-points, spin-polarised): 24 s (bands at 436 k-points) and 28 s (bands at 437 k-points) on 16 vCPUs (AMD EPYC).", "Our DFT code, r²SCAN single point with density of states (6 atoms, 288 k-points, 2,304-point k-mesh for the density of states, spin-polarised): 15 s on 16 vCPUs (AMD EPYC).", "Our DFT code, r²SCAN+SOC single point with density of states (6 atoms, 288 k-points, 2,304-point k-mesh for the density of states): 31 s on 16 vCPUs (AMD EPYC).", "Together these used 9.8 vCPU-hours."]}}